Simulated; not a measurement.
{"formula": "InAs", "space_group": "F-43m", "property": "point defect", "of": {"defect": "Zr on In's site"}, "method": {"name": "r²SCAN+rVV10 supercell at one k-point, searched from several starting structures in PBEsol, corrected for its size, and set against HSE06's band edges, with the energies of the states that are stable or nearly so from a larger supercell of 128 atoms", "program": "VASP 6.6.1, with our DFT code for the band edges and the permittivity, and pydefect 0.10.1 for the correction", "known_error": "Twenty donors' levels were 0.15 eV from measured ones on average, but the seven deeper than 0.1 eV were 0.4 off and the worst 1.4; formation energies were 0.5 eV off for Schottky and Frenkel pairs, nearly all in halides, and a like calculation of neutral oxygen vacancies was 0.8 eV off; those tests had no larger supercell."}, "notes": ["Where Zr has a partly filled d or f shell, its levels are less sure, since r²SCAN misplaces such a shell."], "caution": "Some of these results are doubtful; see the notes after them.", "values": {"host_band_gap_eV": 0.43, "stable_charges": [1, 0], "further_charges_may_be_stable": true, "transition_levels": [{"charges": "+1/0", "above_valence_band_eV": 0.42, "below_conduction_band_eV": 0.0, "kind": "shallow donor"}], "formation_energy_with_fermi_level_at_valence_band_top_eV": {"+1": 1.16, "0": 1.58}, "formation_energy_with_fermi_level_in_mid_gap_eV": 1.38, "growth_for_these_energies": {"favours_the_defect": "most", "chemical_potentials_from_elements_at_0_K_eV": {"Zr": -2.43, "In": -0.45}, "in_equilibrium_with": ["solid ZrAs from the Materials Project"]}}, "structure": {"cell": {"a": 6.082}, "sites": [["In", "4a", 0, 0, 0], ["As", "4c", 0.25, 0.25, 0.25]], "relaxed_in": "r²SCAN+rVV10", "starting_structure": "a measured one from the Crystallography Open Database"}, "ground_state": {"method": "r²SCAN+rVV10", "program": "our DFT code", "energy_above_hull_meV_per_atom": 0, "magnetic_order": "none"}, "notes_on_the_results": {"notes": ["Charges from +1 to −1 were calculated, in a supercell of 54 atoms whose images lie 12.9 Å apart. There, at one mean-value k-point, away from Γ, VASP relaxed eight defect structures with PBEsol, and then, with r²SCAN+rVV10, the best at each charge that the defect held. A relaxation stops, often at its first step in the second functional, once it is predicted to gain under 4 meV more in the first or 8 meV in the second, and that gain is counted. One that runs out of steps may have up to 50 meV left. The size correction (after Kumagai and Oba) uses a static permittivity of 14.9, from our DFT code's perturbation theory with r²SCAN. That functional gives this crystal a direct gap of only 0.15 eV, so the permittivity is a rough one, from a coarse k-mesh that avoids the points of high symmetry.", "Aligned by the mean electrostatic potential, HSE06's valence-band top lies 0.14 eV below r²SCAN+rVV10's, and its conduction-band bottom 0.16 eV above r²SCAN+rVV10's, whose gap is 0.13 eV with the supercell's settings. Unless it is said below, a deep level stays put while those edges move, so its depth changes by that edge's shift.", "With r²SCAN+rVV10, VASP also relaxed the states that are stable or nearly so in a larger supercell, of 128 atoms whose images lie 17.2 Å apart, and corrected them likewise. That changed their energies by +0.02 eV at +1. The results include those changes, while the structures and any other state's energy are the first cell's. Counting from the valence-band top, the first cell alone gave (+1/0) shallow, under 0.01 eV from the conduction-band bottom by a hydrogen-like model.", "The level (+1/0) is shallow: no deeper state of its electron was found by a search that began in PBEsol, and a hydrogen-like model with a calculated band mass of 0.046 free-electron masses binds it by under 0.01 eV.", "At a charge of +1, it has 4 As at 2.63 Å, where In had 4 As at 2.63 Å.", "With the Fermi level at the valence-band top, the formation energy is 3.81 eV at a charge of −1. By these runs that charge is never stable, and in a larger cell the defect may not keep it.", "A DX centre isn't ruled out, since the search has missed that deep state of charge −1 in other such donors. With so narrow a gap in r²SCAN the bands are far from parabolic, so the band mass is rough, and so is a shallow level's depth. Only the nearest neighbours are listed, so longer bonds may be left out.", "The remaining notes are on the crystal's structure and ground state.", "In r²SCAN+rVV10, a gap as narrow as this crystal's is often half the real one, or less."]}, "run_times": {"this_property": ["Our DFT code, r²SCAN single point, 2 runs (2 atoms): 2 s (6×6×6 k-mesh) and 6 s (9×9×9 k-mesh) on 4 vCPUs (AMD EPYC 9R45).", "Our DFT code, r²SCAN single point with band energies, 4 runs (2 atoms, 7×7×7 k-mesh): from 3 s (bands at 2 k-points) to 5 s (bands at 4 k-points) on 4 vCPUs, summing to 16 s.", "Our DFT code, HSE06 single point with band energies, 2 runs (2 atoms, 7×7×7 k-mesh): 5 s (bands at 1 k-point) and 17 s (bands at 2 k-points) on 16 vCPUs (AMD EPYC).", "Our DFT code, r²SCAN DFPT permittivity and Born charges with their ground state (2 atoms, 5×5×5 k-mesh): 16 s on 4 vCPUs (Intel Xeon Platinum 8488C).", "Our DFT code, r²SCAN DFPT Γ-point phonons with their ground state (2 atoms, 5×5×5 k-mesh): 31 s on 4 vCPUs (Intel Xeon Platinum 8259CL).", "pydefect, finite-size charge corrections, 13 runs: 2 to 3 s each on 4 vCPUs (AMD EPYC), summing to 32 s.", "Its runs, timed or not, include those on the perfect crystal, and any on an element, but not those behind its hull of competing phases."]}}